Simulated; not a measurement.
{"formula": "GdPSeS3", "space_group": "P2_1/m", "property": "effective masses", "method": {"name": "r²SCAN+rVV10 without spin–orbit coupling or phonons, as the bare bands' conductivity masses, averaged over each edge's carriers at 300 K", "program": "The DFT code and BoltzTraP2 26.3.1", "known_error": "We have no test on magnets, whose masses depend strongly on the functional."}, "notes": ["The layers lie in the ab plane.", "A carrier's mass is the harmonic mean over directions.", "The distance to the next band is the least at one k-point, among the states within 0.1 eV of the edge.", "Spin–orbit coupling on its heavy atoms can change the masses markedly.", "The moments are held in their order, which a real crystal may have lost at 300 K. Another order, even of nearly the same energy, can halve or double a heavy mass.", "Coordinates of k are in the reciprocal axes of the conventional cell.", "The remaining notes are on the crystal's structure and ground state.", "The gap in r²SCAN+rVV10 is typically 20 to 30% too narrow, by our tests.", "r²SCAN+rVV10 can choose the wrong magnetic order, or give one to a crystal that really has none."], "caution": "The crystal's structure or ground state is in some doubt; see the notes after the results.", "values": {"electron_mass_mₑ": 1.2, "electron_masses_by_direction_mₑ": {"at 3° from the normal to the bc plane": 0.95, "along b": 1.0, "at 3° from c": 2.5}, "electron_mass_within_layers_mₑ": 0.99, "electron_density_of_states_mass_mₑ": 2.4, "effective_density_of_conduction_states_at_300_K_per_cm3": 9.1e+19, "conduction_bottom_at": "zone-boundary point k = (0.5, 0, −0.5)", "distance_to_the_next_conduction_band_of_its_spin_eV": 0.2, "hole_mass_mₑ": 0.75, "hole_masses_by_direction_mₑ": {"along b": 0.36, "at 6° from [10−1]": 1.4, "at 10° from [101]": 2.1}, "hole_mass_within_layers_mₑ": 0.6, "hole_density_of_states_mass_mₑ": 0.95, "effective_density_of_valence_states_at_300_K_per_cm3": 2.3e+19, "valence_top_at": "Γ", "distance_to_the_next_valence_band_of_its_spin_eV": 0.49}, "structure": {"cell": {"a": 6.508, "b": 6.463, "c": 6.866, "beta": 93.36}, "sites": [["Gd", "2e", 0.2073, 0.25, 0.4305], ["P", "2e", 0.7028, 0.25, 0.2892], ["Se", "2e", 0.6343, 0.25, 0.6039], ["S", "2e", 0.4468, 0.25, 0.1136], ["S", "4f", 0.1069, 0.5022, 0.7538]], "relaxed_in": "r²SCAN+rVV10", "starting_structure": "a calculated one from the Open Quantum Materials Database"}, "ground_state": {"method": "r²SCAN+rVV10", "program": "dft", "energy_above_hull_meV_per_atom": 11, "magnetic_order": "antiferromagnetic", "kind_of_order_is_decided_in_this_method": false}, "notes_on_the_results": {"notes": ["The remaining notes are on the crystal's structure and ground state.", "The crystal's relaxation began in space group P-1 with 12 atoms in the primitive cell, and ended within 0.03 Å of the higher symmetry of space group P2_1/m.", "The magnetic order is undecided, since the lowest states are too close to rank with confidence.", "The gap depends on the order: in r²SCAN+rVV10 and on the same k-points, another state, with a net moment of 7.0 μB per formula unit, has a gap that is 0.14 eV narrower."]}, "run_times": {"this_property": ["r²SCAN+rVV10 single point with band energies, 5 runs (12 atoms, 128 k-points, spin-polarised): from 37 s (bands at 297 k-points) to 1.8 min (bands at 320 k-points) on 16 vCPUs, summing to 5.2 min.", "BoltzTraP2, band interpolation and Boltzmann transport (12 atoms, 20 bands, 618 irreducible k-points): 14 s on 4 vCPUs (AMD EPYC).", "Together these used 84 vCPU-minutes."]}}